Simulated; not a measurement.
{"formula": "Cs3Hg2CdBr9", "space_group": "P-3m1", "property": "electric field gradients and quadrupole couplings", "method": {"name": "r²SCAN+rVV10", "program": "dft", "known_error": "These runs use's own PAW data, which differ from the ground state's."}, "notes": ["The gradients are for atoms at rest. Vzz is the tensor's principal value of largest size. A coupling is the size of eQVzz/h, for the isotope's tabulated quadrupole moment Q (Stone, IAEA, INDC(NDS)-0833, 2021). A site's number counts its element's sites in the structure's order.", "Spin–orbit coupling is left out, which can move the gradients at and beside Hg. In our tests it moved some heavy elements' by next to nothing, and Bi's in Bi₂Se₃ by over half.", "We haven't compared a gradient at Hg with measurement, so the known error doesn't cover it."], "values": {"sites": {"Cs1": {"Vzz_1e21_V_per_m2": -0.05, "asymmetry": 0.0, "isotope": "133Cs", "quadrupole_coupling_size_MHz": 0.0038, "highest_NQR_line_MHz": 0.0008}, "Cs2": {"Vzz_1e21_V_per_m2": 0.03}, "Hg": {"Vzz_1e21_V_per_m2": -0.24, "asymmetry": 0.0, "Vzz_axis": "along c", "isotope": "201Hg", "quadrupole_coupling_size_MHz": 2.23, "highest_NQR_line_MHz": 1.12}, "Cd": {"Vzz_1e21_V_per_m2": 0.2, "asymmetry": 0.0}, "Br1": {"Vzz_1e21_V_per_m2": 37.2, "asymmetry": 0.0, "isotope": "79Br", "quadrupole_coupling_size_MHz": 277, "highest_NQR_line_MHz": 139}, "Br2": {"Vzz_1e21_V_per_m2": 31.7, "asymmetry": 0.0, "isotope": "79Br", "quadrupole_coupling_size_MHz": 236, "highest_NQR_line_MHz": 118}}}, "structure": {"cell": {"a": 7.824, "c": 9.584}, "sites": [["Cs", "1a", 0, 0, 0], ["Cs", "2d", "1/3", "2/3", 0.3336], ["Hg", "2d", "1/3", "2/3", 0.8323], ["Cd", "1b", 0, 0, 0.5], ["Br", "3e", 0.5, 0, 0], ["Br", "6i", 0.1656, 0.8344, 0.6648]], "relaxed_in": "r²SCAN+rVV10", "starting_structure": "a calculated one from the Alexandria database"}, "ground_state": {"method": "r²SCAN+rVV10", "program": "dft", "energy_above_hull_meV_per_atom": 20, "magnetic_order": "none"}, "notes_on_the_results": {"notes": ["At Cs1, Cs2, Cd, Br1 and Br2, a coarser mesh of k-points may change the gradient by up to a quarter, or by 0.04 × 10²¹ V/m² where it is small.", "At Cs2 the asymmetry comes out as 0.00, and 133Cs's coupling and highest NQR line as 0.0026 and 0.0005 MHz. Only Vzz is given as a value, and it shows only that the gradient is near zero, since in a metal so small a one may be mostly the k-mesh's noise."]}, "run_times": {"this_property": ["r²SCAN+rVV10 single point with electric field gradients (15 atoms, 448 k-points): 38 s on 4 vCPUs (Intel Xeon).", "r²SCAN+rVV10 single point with electric field gradients on a coarser k-mesh as a check (15 atoms, 243 k-points): 25 s on 4 vCPUs (Intel Xeon).", "Together these used 4.2 vCPU-minutes."]}}